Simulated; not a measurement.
{"formula": "Y7CoS5", "space_group": "Cmcm", "property": "orbital make-up of the electronic states", "method": {"name": "r²SCAN, with Löwdin's projections of the states", "program": "our DFT code", "known_error": "In our tests on 61 crystals, our DFT code and VASP agreed within 0.05 eV on a centre and 1 point on a share nine times in ten, but another choice of orbitals often changes a share by 10 to 60% of itself, and typically moves a centre by 0.1 eV, or by 0.3 for an early metal's d and 0.7 for a metal's p."}, "notes": ["Our DFT code projects the states on free atoms' orbitals, made orthogonal by Löwdin's method, and our own script averages over energy, so counts and shares are approximate.", "A shell's centre is the mean energy of the middle 80% of its filled states, over all its element's atoms, and its marks are the means around their 10% and 90% points. Its count includes its share of the bonds, so a formally empty shell has one too.", "Energies are from the Fermi level, and states are counted down to −12 eV, or −17 for Y 4d and S 3p. A shell may have gaps between its marks, so its centre is a mean and needn't be a level. Weight in a distant band can pull a mark far out, and the centre too.", "Densities of states are of both spins, and are converged to about 5%, except beside narrow peaks and in dips. Those at the Fermi level are averaged over about 0.1 eV, so beside a steep edge they take in its tail.", "The rest of the states lies in shells that aren't named, such as most elements' outer s, or in no orbital, as between the atoms. Most metals' empty p shells aren't projected on, so their neighbours' counts and shares take in part of that weight.", "The d shell of Y is wide enough to take in part of the neighbours' states, so its weight in the filled states and at the Fermi level can be too high.", "The remaining notes are on the crystal's structure and ground state.", "r²SCAN can give a metal moments that are too large, or that the real one lacks, and can choose the wrong order."], "caution": "The crystal's structure or ground state is in some doubt; see the notes after the results.", "structure": {"cell": {"a": 3.848, "b": 12.88, "c": 23.532}, "sites": [["Y", "4c", 0, 0.4642, 0.25], ["Y", "8f", 0, 0.0901, 0.612], ["Y", "8f", 0, 0.1929, 0.1789], ["Y", "8f", 0, 0.3626, 0.5363], ["Co", "4c", 0, 0.8027, 0.25], ["S", "4a", 0, 0, 0], ["S", "8f", 0, 0.2757, 0.0708], ["S", "8f", 0, 0.4493, 0.6411]], "relaxed_in": "r²SCAN", "starting_structure": "a calculated one from the Alexandria database"}, "values": {"filled_shells": {"Y 4d": {"electrons_per_atom": 2.1, "centre_eV": null, "lower_mark_eV": null, "upper_mark_eV": -0.4}, "Co 3d": {"electrons_per_atom": 7.7, "centre_eV": -2.06, "lower_mark_eV": -3.0, "upper_mark_eV": -1.0}, "S 3p": {"electrons_per_atom": 4.6, "centre_eV": -5.4, "lower_mark_eV": -6.5, "upper_mark_eV": -4.5}}, "states_at_the_fermi_level_per_eV_per_atom": 0.4, "mean_states_per_eV_per_atom_in_ranges_from_the_fermi_level": {"−1.5 to 0 eV": 0.56, "−0.3 to 0 eV": 0.36, "0 to 0.3 eV": 0.5, "0 to 1.5 eV": 0.61}, "shares_at_the_fermi_level_percent": {"Y 4d": 75, "Co 3d": 7, "S 3p": 6, "the rest": 11}, "states_at_the_fermi_level_per_eV_per_atom_of_its_element": {"Y 4d": 0.56, "Co 3d": 0.37, "S 3p": 0.065}}, "ground_state": {"method": "r²SCAN", "program": "our DFT code", "energy_above_hull_meV_per_atom": 5, "magnetic_order": "antiferromagnetic", "kind_of_order_is_decided_in_this_method": false}, "notes_on_the_results": {"notes": ["Part of Y 4d lies far down, among the s bands, which pull its lower mark down to −9.5 eV, and can pull its centre too, which comes out at −3.06 eV, so neither is given as a value.", "Within 1.5 eV of the Fermi level the density of states, per eV and atom and averaged over about 0.1 eV, is highest (0.87) at the upper end of that range. Within 1.5 eV of the Fermi level it is lowest (0.36) at −0.15 eV.", "The remaining notes are on the crystal's structure and ground state.", "The magnetic order is undecided, since the lowest states are too close to rank with confidence."]}, "run_times": {"this_property": ["Our DFT code, r²SCAN single point with density of states (52 atoms, 300 k-points, 972-point k-mesh for the density of states, spin-polarised): 43 min on 32 vCPUs (AMD EPYC)."]}}